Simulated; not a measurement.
{"formula": "LaPd5Au2", "space_group": "I4/mmm", "property": "Bader charges", "method": {"name": "r²SCAN, with Bader's analysis of the density", "program": "our DFT code", "known_error": "In our tests on over 100 crystals, our DFT code's and VASP's mean charges of an element differed by 0.01 e in the median, and by about 0.3 e at most, in perchlorates, where our DFT code's match a calculation with all the electrons."}, "notes": ["Sites are numbered by element in the order of the structure's list, and are given only where an element's atoms differ by 0.05 e or more.", "A Bader charge is not an oxidation state: in a salt it's usually smaller, and in an alloy it also counts how the atoms share the space.", "Our own script averages the atoms' charges, and gives any maximum of the density on a bond between two like atoms of a non-metal or metalloid to those atoms.", "Electrons between the atoms, as in an electride, count as an atom's unless the density has a maximum there.", "The values leave out spin–orbit coupling."], "values": {"mean_charges_e": {"La": 1.48, "Pd": -0.24, "Au": -0.13}, "charges_of_unlike_sites_e": {"Pd1": -0.43, "Pd2": -0.2}, "mean_basin_volumes_Å3": {"La": 17.9, "Pd": 17.1, "Au": 17.9}}, "structure": {"cell": {"a": 4.234, "c": 15.538}, "sites": [["La", "2a", 0, 0, 0], ["Pd", "2b", 0, 0, 0.5], ["Pd", "8g", 0, 0.5, 0.1309], ["Au", "4e", 0, 0, 0.2521]], "relaxed_in": "r²SCAN", "starting_structure": "a calculated one from the Alexandria database"}, "ground_state": {"method": "r²SCAN", "program": "our DFT code", "energy_above_hull_meV_per_atom": 53, "magnetic_order": "none"}, "run_times": {"this_property": ["Our DFT code, r²SCAN single point with Bader charges (8 atoms, 800 k-points): 25 s on 4 vCPUs (AMD EPYC)."]}}